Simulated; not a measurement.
{"formula": "BiFeO3", "space_group": "R3c", "property": "core-level binding energy in X-ray photoemission", "of": {"line": "Bi 4f7/2"}, "method": {"name": "HSE06 without the valence electrons' spin–orbit coupling, with a core electron taken out of one atom in a supercell of 80 atoms, and the valence electrons relaxed (ΔSCF)", "program": "dft", "known_error": "In our tests without moments, this calculation in HSE06 put 15 measured lines of elements past Ti too low by 0.4 to 2.8 eV, so only differences between one element's crystals should be set against measurements."}, "notes": ["The spins were started in the crystal's antiferromagnetic order, but without its U.", "Counted from the valence band's top, an energy tells as much of that top as of the atom's charge, and a spectrum that is counted from the Fermi level would lie higher.", "The energies are the calculation's own, with no measured line to set their scale. In the supercell, the DFT code's search for a lower state of the electrons was off. Satellites, vibrations and surfaces are left out.", "The remaining notes are on the crystal's structure and ground state.", "In our tests on oxides, the gap in r²SCAN with a U missed measured ones by 0.5 eV on average, and was about as often too wide as too narrow.", "r²SCAN+U can choose the wrong magnetic order, or give one to a crystal that really has none."], "values": {"binding_energy_from_the_valence_band_top_eV": 155.36, "counted_from": "the valence band's top"}, "structure": {"cell": {"a": 5.587, "c": 13.907}, "sites": [["Bi", "6a", 0, 0, 0], ["Fe", "6a", 0, 0, 0.2207], ["O", "18b", 0.1094, 0.352, 0.2853]], "relaxed_in": "r²SCAN+U (U = 2.5 eV on Fe)", "starting_structure": "a measured one from the Crystallography Open Database"}, "ground_state": {"method": "r²SCAN+U", "program": "dft", "energy_above_hull_meV_per_atom": 4, "magnetic_order": "antiferromagnetic"}, "notes_on_the_results": {"notes": ["The same calculation in plain r²SCAN gives 157.31 eV. Part of that difference is the core's own, and alike in all of the element's crystals.", "The hole leaves the supercell charged. The DFT code adds 0.25 eV for its periodic images, with the electrons' permittivity of 7.5 to 8.5 that it gives in PBEsol+U."]}, "run_times": {"this_property": ["HSE06 single point (10 atoms, 72 k-points, spin-polarised): 36 s on 16 vCPUs (AMD EPYC).", "PBEsol+U DFPT permittivity and Born charges with their ground state (10 atoms, 196 k-points, 256-point k-mesh for the field's response in a reduced basis, spin-polarised): 2.9 min on 16 vCPUs (AMD EPYC).", "pydefect, image-charge correction: 3 s on 4 vCPUs (AMD EPYC).", "HSE06 ΔSCF core-level binding energy from a ground state and a core-hole run (80 atoms, 9 k-points, spin-polarised): 26 min on 32 vCPUs (AMD EPYC).", "r²SCAN+U single point (10 atoms, 72 k-points, spin-polarised): 11 s on 4 vCPUs (AMD EPYC).", "r²SCAN single point (10 atoms, 72 k-points, spin-polarised): 13 s on 4 vCPUs (AMD EPYC).", "r²SCAN ΔSCF core-level binding energy from a ground state and a core-hole run (80 atoms, 9 k-points, spin-polarised): 2.5 min on 16 vCPUs (AMD EPYC).", "Together these used 16 vCPU-hours."]}}